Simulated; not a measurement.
{"formula": "PbC4NH5S2", "space_group": "P-1", "property": "relaxed structure and formation energy", "method": {"name": "r²SCAN", "program": "our DFT code", "known_error": "On layered and molecular crystals in our tests, it missed measured formation enthalpies by 0.09 eV per atom on average, and without dispersion forces made volumes 4% too large. Its competing phases and elements may have used any of our builds. Put on one zero, their energies agreed within 0.13 meV per atom in nine of ten, but about one magnetic run in fifty ended in another state."}, "notes": ["The values with spin–orbit coupling rest on a further run, with no atom moved. All the others leave it out. In our tests on six compounds, our DFT code and VASP differed by 0.01 eV per atom on average in the coupling's effect on the formation energy.", "The hull is built from a list of measured and predicted phases of these elements, in the same method. Most of those were relaxed by a learned potential and then loosely by DFT, which in a few left the potential's cell as it was.", "Without spin–orbit coupling, which lowers free atoms of Tl, Pb, Bi and Po, the cohesive energy is too high.", "The formation energy leaves out zero-point energy, which matters with so much hydrogen, and in our tests those of compounds rich in N–H bonds lay 0.06 to 0.19 eV per atom below their measured enthalpies.", "An organic compound can lie far above the hull and still keep, since its bonds change only over high barriers.", "A label such as H1 counts that element's sites, in the structure's order.", "The gap in r²SCAN is typically 20 to 30% too narrow, by our tests.", "With spin–orbit coupling a gap in r²SCAN is usually too narrow, so it needn't be nearer the real one than the gap without."], "caution": "Some of these results are doubtful; see the notes after them.", "values": {"formation_energy_eV_per_atom": -0.133, "energy_above_hull_meV_per_atom": 148, "cohesive_energy_eV_per_atom": 4.41, "band_gap_eV": 2.4, "gap_is_direct": false, "least_direct_gap_eV": 2.61, "density_g_per_cm3": 3.29, "volume_Å3_per_atom": 13.15, "magnetic_order": "none", "formation_energy_with_spin_orbit_eV_per_atom": -0.116, "band_gap_with_spin_orbit_eV": 2.15, "least_direct_gap_with_spin_orbit_eV": 2.29, "dimensions_of_bonding": 2, "is_polar": false, "nearest_neighbours_Å": {"N–H": 1.02, "H–C": 1.08, "C–C": 1.4, "C–S": 1.76, "N–Pb": 2.67}, "neighbours": {"N": "2 H at 1.02 Å (107° apart), 1 C at 1.47 Å and 1 Pb at 2.67 Å (C–N–Pb 119°)", "H1 and H4": "1 N at 1.02 Å, facing 1 S at 2.67 to 2.75 Å (N–H···S 157 to 175°)", "H2, H3 and H5": "1 C at 1.08 to 1.09 Å", "Pb": "1 N at 2.67 Å and 4 S at 2.67 to 3.12 Å", "C1": "2 H at 1.09 Å (108° apart), 1 N at 1.47 Å and 1 C at 1.53 Å (N–C–C 113°)", "C2 and C3": "2 C at 1.40 to 1.41 Å (118 to 119° apart) and 1 S at 1.76 to 1.77 Å", "C4": "1 H at 1.08 Å and 2 C at 1.40 Å (C–C–C 123°)", "S1": "1 C at 1.77 Å and 2 Pb at 2.90 and 2.91 Å", "S2": "1 C at 1.76 Å and 2 Pb at 2.67 and 3.12 Å"}, "lowest_mixture_of_other_formulas": [{"formula": "(NH4)2S", "space_group": "Fm-3m", "share_of_atoms": 0.317, "formation_energy_eV_per_atom": -0.358, "structure_is_from": "OQMD"}, {"formula": "C", "share_of_atoms": 0.288}, {"formula": "PbS", "space_group": "Fm-3m", "share_of_atoms": 0.154, "formation_energy_eV_per_atom": -0.666, "structure_is_from": "the Materials Project"}, {"formula": "(NH4)2S5", "space_group": "P2_1/c", "share_of_atoms": 0.144, "formation_energy_eV_per_atom": -0.281, "structure_is_from": "the Materials Project"}, {"formula": "CH4", "space_group": "I-43m", "share_of_atoms": 0.096, "formation_energy_eV_per_atom": -0.259, "structure_is_from": "the Materials Project"}], "energy_above_that_mixture_meV_per_atom": 148}, "measured": ["The calculation began from the structure of COD 4107279 (Turner et al., Journal of the American Chemical Society, 2007, doi:10.1021/ja0770983).", "Measured: volume 12.70 Å³/atom (diffraction)."], "structure": {"cell": {"a": 7.124, "b": 7.154, "c": 8.421, "alpha": 85.14, "beta": 65.92, "gamma": 61.74}, "sites": [["N", "2i", 0.1022, -0.1463, 0.2782], ["H", "2i", -0.0009, -0.0292, 0.2272], ["H", "2i", 0.0979, 0.7627, 0.5215], ["H", "2i", 0.1808, 0.0696, 0.4775], ["H", "2i", 0.2617, 0.8484, 0.2251], ["H", "2i", 0.4815, 0.1805, 0.4403], ["Pb", "2i", 0.1791, 0.4907, 0.1357], ["C", "2i", 0.0004, 0.0974, 0.5303], ["C", "2i", 0.4073, 0.4009, 0.6423], ["C", "2i", 0.4182, 0.5849, 0.6752], ["C", "2i", 0.4871, 0.3228, 0.4675], ["S", "2i", 0.3089, 0.2586, 0.8086], ["S", "2i", 0.313, 0.7141, 0.8857]], "relaxed_in": "r²SCAN", "before_relaxation": {"source": "a measured one from the Crystallography Open Database", "space_group": "P-1", "cell": {"a": 6.938, "b": 7.145, "c": 7.891, "alpha": 85.89, "beta": 66.56, "gamma": 67.59}, "sites": [["N", "2i", 0.1533, 0.0686, 0.2519], ["H", "2i", 0.0423, 0.0671, 0.2017], ["H", "2i", 0.0807, 0.777, 0.4824], ["H", "2i", 0.1527, 0.0564, 0.5278], ["H", "2i", 0.2755, 0.9301, 0.2037], ["H", "2i", 0.4604, 0.1881, 0.4507], ["Pb", "2i", 0.1975, 0.4535, 0.1532], ["C", "2i", 0.0415, 0.0845, 0.4694], ["C", "2i", 0.3951, 0.4054, 0.6546], ["C", "2i", 0.4184, 0.5886, 0.6835], ["C", "2i", 0.4767, 0.3168, 0.471], ["S", "2i", 0.2683, 0.2912, 0.8414], ["S", "2i", 0.3197, 0.6957, 0.9053]]}}, "notes_on_the_results": {"notes": ["DFT reaches this structure both by itself and after a learned potential has taken the relaxation's first steps. No distortion of lower symmetry was looked for, except any that an order of spins or orbitals brings, so the crystal may be unstable against one.", "The crystal's relaxation moved far from the starting structure.", "Its cell's c ends 7% longer than in the measured structure from which it began, which is beyond the usual error.", "Through its 1 N and 4 S, Pb shares edges with 2 Pb. That count leaves out C.", "The strongest bonds, judged by their lengths, form layers, and the shortest contact between those is H–H at 2.56 Å. Between atoms other than H it is Pb–S at 3.12 Å.", "The formation energy is relative to N₂ molecules, H₂ molecules, fcc Pb, graphite and orthorhombic S₈.", "No moments survive from a start with parallel spins.", "The band gap is indirect, from a point near k = (0.33, 0.19, −0.3) to Γ. The least direct gap lies at a point near k = (0.29, 0.2, 0.6). Here k is in the reciprocal axes of the conventional cell."]}, "run_times": {"relaxation_and_ground_state": ["The learned potential PET-MAD, first guess at the structure, which DFT may not use (26 atoms): 18 s on 4 vCPUs (AMD EPYC).", "Our DFT code, r²SCAN single point, 2 runs (26 atoms, 36 k-points, spin-polarised): 12 to 18 s each on 16 vCPUs (AMD EPYC).", "Our DFT code, r²SCAN single point (26 atoms, 3×3×3 k-mesh): 11 s on 4 vCPUs (AMD EPYC).", "Our DFT code, r²SCAN relaxation, 5 runs (26 atoms): from 6 s (3×3×3 k-mesh, 2 steps) to 27 s (36 k-points, 16 steps) on 16 vCPUs (AMD EPYC), summing to 75 s.", "Our DFT code, r²SCAN single point with band energies, 3 runs (26 atoms, 40 k-points): from 9 s (bands at 30 k-points) to 16 s (bands at 125 k-points) on 16 vCPUs (AMD EPYC), summing to 35 s.", "Our DFT code, r²SCAN+SOC single point with band energies, 2 runs (26 atoms, 3×3×3 k-mesh): 15 s (with a search for the band edges over many further k-points) and 18 s (bands at 15 k-points) on 16 vCPUs (AMD EPYC).", "Together these used 48 vCPU-minutes."]}}